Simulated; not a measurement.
{"material": "P31c Si₃N₄(10-10) on P6₃/mmc Co(10-11), which rearranged", "what": "A dielectric film's permittivity, and the inverse capacitance of its ideal interface, calculated in r²SCAN+rVV10", "check_against_measurements": "The interface capacitance from this method failed its check against measurements, so it is only an ideal, abrupt interface's and shouldn't be taken for a real device's. On six measured capacitors it did worse than guessing, being about 60 m²/F too low for two of amorphous Al₂O₃, for which sapphire stood in, and from 7 too low to 9 too high for the others. The permittivities were far better than guessing, but also missed the bars that were set beforehand: the static one through a few crystals with soft modes, and the electronic one narrowly.", "cell": {"method": "Both lattices are from r²SCAN+rVV10 in VASP, and the electrode is strained to fit the film. This is the pair's smallest fit, whose faces needn't be those that would grow. The learned potential PET-MAD, with D3's dispersion, relaxed 64 placings and chose the endings and how the two lie. The potential has no spin, so it held the electrode rigid, with stand-ins for any Fe or Co. r²SCAN+rVV10 in our DFT code then relaxed the stack to 0.01 eV/Å, within any symmetry that it nearly had, and with the electrode's last 3 Å held where that potential left it. In DFT the electrode started as a ferromagnet. It wasn't searched for unstable modes, and nothing tests whether the two would react.", "film": {"bulk_lattice_lengths_A": [7.744, 7.744, 5.614], "atoms": 112, "thickness_between_outer_atoms_A": 26.9, "plane_at_the_interface_before_relaxing": "3 N"}, "electrode": {"bulk_lattice_lengths_A": [2.466, 2.466, 4.003], "atoms": 48, "thickness_between_outer_atoms_A": 10.5, "plane_at_the_interface_before_relaxing": "8 Co", "strain_in_the_plane": "+2.2% and −5.0%"}, "shortest_distance_across": "1.95 Å, from the electrode's Co to the film's N"}, "warnings": ["Some of these results are doubtful; see the notes after them."], "definitions": "The permittivity is along the film's normal. For a film of thickness t, 1/C per area is t/(ε ε₀) plus this one interface's inverse capacitance, and a capacitor's other interface adds its own. t counts from where the film would begin if all its atoms had the density of its middle, and each Å by which that plane is moved into the film adds 11.29/ε m²/F. A negative value only means that the film acts thinner than t. The added oxide thickness is the same quantity in Å of SiO₂. The electrode's imperfect screening is included. A small part of that, the Fermi level's rise within its bands, was worked out from its levels outside the program. Here t counts from 0.81 Å above the electrode's highest atom. Our DFT code's own output counts t from the input's dielectric_boundary, midway between the two sides, and lacks that small part, so it prints another value.", "with_relaxed_ions": {"method": "r²SCAN+rVV10, on 5×4 k-points with 0.15 eV of Gaussian smearing. A charged sheet over the film draws in 3×10¹² electrons per cm², and the values come from a straight line through the potential's change in the film. The ions relax in its field, at 0 K, with the film free along its normal and in shear but clamped in its plane. Constant forces cancel those that the first relaxation left.", "program": "Our DFT code (PAW, 500 eV)", "known_error": "The permittivity was a median of 4% from measurements at room temperature, on 39 crystals, but four of the five measured above 30 came out 18 to 110% too high. The inverse capacitance failed its check, and in trials on about 40 stacks a thicker film, a tighter relaxation or an electrode's finer k-mesh moved it by up to 0.8 m²/F, but for one that then fell into another structure.", "moment_of_the_cell_bohr_magnetons": 90.3, "errors_from_the_lines_bend_and_any_leak_alone": {"permittivity": 0.01, "inverse_capacitance_m2_per_F": 0.03}, "static_permittivity": 7.84, "inverse_interface_capacitance_m2_per_F": -1.2, "added_oxide_thickness_A": -0.4}, "with_frozen_ions": {"method": "r²SCAN+rVV10, on 5×4 k-points with 0.15 eV of Gaussian smearing. A charged sheet over the film draws in 3×10¹² electrons per cm², and the values come from a straight line through the potential's change in the film. The ions are frozen.", "program": "Our DFT code (PAW, 500 eV)", "known_error": "The permittivity was 5% too high on average, against 36 measured crystals. This inverse capacitance wasn't compared with measurements. A k-mesh twice as fine moved it by up to 0.3 m²/F on ten electrodes. VASP repeated it within 0.5 on five of the six stacks that had a value in both codes.", "moment_of_the_cell_bohr_magnetons": 90.3, "errors_from_the_lines_bend_and_any_leak_alone": {"permittivity": 0.004, "inverse_capacitance_m2_per_F": 0.04}, "electronic_permittivity": 4.07, "inverse_interface_capacitance_m2_per_F": -2.1, "added_oxide_thickness_A": -0.7}, "bulk_crystal": {"method": "The dielectric response of the film's bulk crystal in r²SCAN+rVV10, along the film's normal, at 0 K and in a fixed cell", "program": "our DFT code", "known_error": "Against measurements, the electronic value was 5% too high on average (41 crystals). The static one was a median of 5% off (43), but up to 60% too high where a mode is soft, and over three times too high in rutile.", "pressure_at_this_lattice_GPa": 0.0, "static_permittivity": 7.84, "electronic_permittivity": 4.07}, "structure": {"about": "As relaxed above. The first 112 atoms are the film's.", "cell_in_the_plane_A": [[5.614, 0.0], [0.0, 7.744]], "symbols": "N N N Si Si Si Si N N N N N Si Si Si Si N N N N N Si Si Si Si N N N N N N Si Si Si Si N N N N N Si Si Si Si N N N N N Si Si Si Si N N N N N N Si Si Si Si N N N N N Si Si Si Si N N N N N Si Si Si Si N N N N N N Si Si Si Si N N N N N Si Si Si Si N N N N N Si Si Si Si N N N Co Co Co Co Co Co Co Co Co Co Co Co Co Co Co Co Co Co Co Co Co Co Co Co Co Co Co Co Co Co Co Co Co Co Co Co Co Co Co Co Co Co Co Co Co Co Co Co", "positions_A": "2.66 1.47 43.75; 0.77 3.77 44.34; 1.35 6.57 44.18; 0.57 5.26 43.65; 1.72 2.83 43.45; 1.61 7.81 43.14; 4.01 8.82 42.50; -0.01 8.04 42.25; 2.88 7.64 41.94; 5.33 5.24 42.11; 1.39 3.03 41.77; 4.13 2.58 41.59; 5.45 3.67 41.32; 5.45 6.67 41.07; 2.65 2.72 40.65; 2.65 7.48 40.29; 1.31 6.42 40.09; 4.22 6.88 39.81; 2.38 9.08 39.67; 0.02 4.04 39.63; 2.84 4.01 39.54; 1.43 4.95 39.18; 4.28 3.93 38.58; 4.35 6.86 38.07; 2.68 1.58 37.99; 4.20 2.40 37.76; 2.91 7.67 37.50; 1.49 5.24 37.47; 4.32 5.24 37.46; 0.10 7.70 37.45; 1.40 2.39 37.15; 5.48 1.59 36.91; 1.52 6.87 36.89; 1.51 3.93 36.35; 4.32 4.93 35.76; 0.09 4.00 35.35; 2.89 4.04 35.33; 5.16 1.37 35.23; 1.41 6.93 35.16; 4.21 6.40 34.84; 5.49 7.54 34.58; 5.48 2.72 34.20; 2.68 6.59 34.03; 2.67 3.68 33.65; 1.40 2.53 33.38; 4.20 3.06 33.07; 2.36 5.25 33.00; 0.09 7.91 32.89; 2.90 7.87 32.87; 1.51 8.80 32.46; 4.32 7.80 31.88; 4.32 3.00 31.34; 2.67 5.47 31.31; 4.21 6.27 31.07; 2.90 3.83 30.78; 1.52 9.12 30.76; 4.32 9.12 30.76; 0.09 3.83 30.74; 1.40 6.27 30.45; 5.48 5.47 30.21; 1.51 3.00 30.18; 1.51 7.80 29.64; 4.32 8.80 29.06; 0.09 7.87 28.65; 2.90 7.91 28.63; 5.16 5.24 28.53; 1.40 3.06 28.45; 4.21 2.53 28.15; 5.48 3.67 27.87; 5.48 6.59 27.49; 2.68 2.72 27.33; 2.68 7.55 26.94; 1.40 6.40 26.67; 4.21 6.93 26.36; 2.36 9.12 26.29; 0.09 4.03 26.19; 2.90 4.00 26.17; 1.51 4.93 25.76; 4.32 3.93 25.17; 4.32 6.87 24.63; 2.67 1.60 24.61; 4.20 2.40 24.35; 2.89 7.70 24.08; 1.52 5.25 24.06; 4.32 5.24 24.05; 0.08 7.70 24.03; 1.40 2.40 23.75; 5.48 1.60 23.49; 1.51 6.88 23.49; 1.51 3.93 22.94; 4.31 4.93 22.35; 0.10 4.01 21.95; 2.88 4.03 21.91; 5.18 9.12 21.80; 1.40 6.94 21.76; 4.19 6.41 21.45; -0.13 7.53 21.17; -0.10 2.74 20.78; 2.67 6.65 20.63; 2.65 3.70 20.21; 1.38 2.54 19.88; 4.25 3.20 19.68; 2.31 5.30 19.60; 0.09 7.80 19.48; 2.91 7.96 19.51; 1.48 8.77 18.91; 4.30 7.81 18.49; 4.35 3.10 17.97; 2.47 5.44 17.89; 3.89 6.48 17.42; 2.87 3.80 17.46; 4.57 1.45 17.48; 4.77 5.34 6.00; 1.04 6.90 6.32; 0.63 5.01 7.91; 2.52 6.57 8.23; 0.88 6.61 9.97; 2.46 0.71 10.13; 2.36 6.55 11.98; 5.19 6.54 12.04; 2.26 0.73 14.08; 0.99 6.51 13.94; 5.28 6.58 15.90; 0.97 8.59 16.54; 3.37 7.27 6.00; 5.25 1.09 6.32; 4.84 6.95 7.91; 1.11 0.76 8.23; 5.08 0.80 9.99; 1.04 2.64 10.11; 0.94 0.74 12.01; 3.80 0.72 12.13; 0.98 2.69 13.94; 5.28 8.46 14.10; 3.73 8.46 15.88; -0.35 2.68 15.89; 1.96 1.46 6.00; 3.85 3.02 6.32; 3.44 1.14 7.91; 5.32 2.70 8.23; 3.69 2.74 9.96; 5.25 4.57 10.11; 5.15 2.66 11.99; 2.41 2.65 12.04; 5.19 4.59 13.98; 3.77 2.64 14.01; 2.30 2.65 15.95; 3.86 4.69 15.92; 0.56 3.40 6.00; 2.44 4.96 6.32; 2.04 3.08 7.91; 3.92 4.63 8.23; 2.29 4.67 9.97; 3.85 6.51 10.11; 3.76 4.61 12.01; 1.01 4.60 12.04; 3.75 6.56 14.02; 2.41 4.61 14.03; 0.96 4.66 16.00; 2.18 6.72 16.02"}, "notes_on_the_results": {"warnings": ["The electrode's bonds have changed by 0.16 Å rms since it was joined, so it may no longer have the named structure."]}, "run_times": ["structure search with the learned potential PET-MAD and D3 (160 atoms): 633 s on 16 vCPUs (AMD EPYC).", "r²SCAN+rVV10 relaxation of the stack in our DFT code (160 atoms): 2,688 s on 32 vCPUs (AMD EPYC).", "r²SCAN+rVV10 gating of the stack with frozen ions in our DFT code (160 atoms): 985 s on 60 vCPUs (AMD EPYC).", "r²SCAN+rVV10 gating of the stack with relaxed ions in our DFT code (160 atoms): 2,955 s on 60 vCPUs (AMD EPYC).", "r²SCAN+rVV10 dielectric response of the bulk crystal in our DFT code (28 atoms): 87 s on 16 vCPUs (AMD EPYC)."]}